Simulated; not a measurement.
{"formula": "NbFePt6", "space_group": "P4/mmm", "property": "plasma frequency and Fermi velocity", "method": {"name": "r²SCAN", "program": "The DFT code and BoltzTraP2 26.3.1", "known_error": "In our tests on 28 metals, its plasma frequencies missed the measured ones by 13% in the median and were mostly too high, most of all in the magnets Fe and FeSn, at 1.7 and 2.6 times the measured."}, "notes": ["BoltzTraP2 interpolated the bands from 14190 irreducible k-points. The sums over the Fermi surface are at 300 K, without spin–orbit coupling, averaged over magnetic domains. The plasma frequency is Drude's, unscreened. All electrons are taken to have one mean free path λ, which isn't calculated. Correlations that make electrons heavier are left out.", "These are the figures of the magnetic order that is given, and can change much with that order.", "The remaining notes are on the crystal's structure and ground state.", "r²SCAN can give a metal moments that are too large, or that the real one lacks, and can choose the wrong order."], "caution": "The crystal's structure or ground state is in some doubt; see the notes after the results.", "structure": {"cell": {"a": 3.94, "c": 7.822}, "sites": [["Nb", "1a", 0, 0, 0], ["Fe", "1b", 0, 0, 0.5], ["Pt", "1c", 0.5, 0.5, 0], ["Pt", "1d", 0.5, 0.5, 0.5], ["Pt", "4i", 0, 0.5, 0.2498]], "relaxed_in": "r²SCAN", "starting_structure": "a calculated one from the Alexandria database"}, "values": {"plasma_frequency_eV": 2.41, "rms_fermi_velocity_1e5_m_per_s": 2.68, "resistivity_times_mean_free_path_1e-16_ohm_m2": 25.6, "lowest_plasma_frequency_eV": 2.31, "highest_plasma_frequency_eV": 2.61, "resistivity_times_mean_free_path_along_best_axis_1e-16_ohm_m2": 21.3, "resistivity_times_mean_free_path_along_worst_axis_1e-16_ohm_m2": 28.4}, "ground_state": {"method": "r²SCAN", "program": "dft", "energy_above_hull_meV_per_atom": 0, "magnetic_order": "antiferromagnetic"}, "notes_on_the_results": {"notes": ["The plasma frequency is 2.31 eV in the ab plane and 2.61 along c, with a root mean square of 2.41. On their own k-mesh, these sums have 0.47 states per eV and atom at the Fermi level.", "The resistivity times λ is 28.4 × 10⁻¹⁶ Ω m² in the ab plane and 21.3 along c, with a harmonic mean of 25.6.", "The remaining notes are on the crystal's structure and ground state.", "In its magnetic order, a distortion strains the crystal by up to 0.2%, which is averaged out in the structure that is given."]}, "run_times": {"this_property": ["r²SCAN single point with band energies, 82 runs (16 atoms, 400 k-points, spin-polarised): from 52 s (bands at 63 k-points) to 2.5 min (bands at 320 k-points) on 16 vCPUs, summing to 1.8 h.", "BoltzTraP2, band interpolation and Boltzmann transport, 5 runs (16 atoms, 26 bands): from 5 s (63 irreducible k-points) to 55 s (2,592 irreducible k-points) on 4 vCPUs (AMD EPYC), summing to 82 s.", "BoltzTraP2, band interpolation and Boltzmann transport, 2 runs (16 atoms, 26 bands): 2.6 min (6,768 irreducible k-points) and 15 min (14,190 irreducible k-points) on 32 vCPUs (AMD EPYC).", "Together these used 38 vCPU-hours."]}}